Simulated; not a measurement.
{"title": "Diffusion of Ir through TiB₂, by Ti vacancies", "series": ["Guests in TiB₂, on the Ti site", "Ir in conducting borides, oxides and phosphides, on a metal's site"], "method": "Plane-wave PAW DFT in our DFT code, in a neutral periodic cell of the ideal crystal, of fixed size, at 0 K, with no zero-point energy or spin–orbit coupling. The learned potential PET-OMat-S 1.0 proposed starting structures, and gives none of the values. r²SCAN relaxed them with quicker settings: a 2×2×2 k-mesh, a smearing of 0.2 eV, coarser grids, larger cores for a host's late metals, and plane waves that fade out around 390 eV. r²SCAN's energies are single points at those structures, on a 6×6×5 mesh (interpolated from a coarser one) with that cutoff at 570 eV and a search for lower electronic and magnetic states, and are extrapolated from a smearing of 0.1 eV to none. PBEsol, RPBE and optB86b-vdW gave single points on the coarse mesh, with spin only where r²SCAN has moments and with those structures stretched to each one's own lattice, and take r²SCAN's correction for the mesh.", "search": "The potential found 13 forms and tried 93 paths between them. r²SCAN then made 25 relaxations, screened the saddles that could matter by single points, and made 13 climbing-image elastic bands, from bent starts. No saddle's vibrations were calculated. The search allows one vacancy, within 5.5 Å of the guest, and at most one host atom on a wrong site, so it leaves out clusters of vacancies. This is diffusion through the perfect lattice, while in a real film grain boundaries are often much faster.", "definitions": "The migration barrier is the highest saddle of the lowest path found on which the guest can travel without end, over the defect's lowest form. The pair has to travel as a whole, so the vacancy must also get round the guest, or leave it and come back. A binding energy is positive where the two attract. The activation energies are the highest saddle over the lone guest on its site, with and without the cost of making the vacancy, and hold at low temperature while few guests are paired. But where a vacancy costs less than the binding energy, most guests on these sites are paired in equilibrium, so the one with equilibrium vacancies counts from the pair, and equals the migration barrier. Clusters aren't allowed for. A guest that prefers another sort of site has to pay that difference too. A removed host atom goes to a reservoir at either of two limits. Each is where the host meets that pure element (hexagonal close-packed Ti; α-rhombohedral B) or, if that comes first, where the other element's vacancies cost nothing. Each method has its own limits, which are named as in r²SCAN. These are outer bounds, which ignore antisites, the host's other compounds and any that the guest would form. A relaxation volume is by how much the defect would swell the crystal at a fixed shape (which the bulk modulus also assumes), and directions are on the conventional cell's three axes.", "known_errors": "Against measurements, the main method's activation energies with equilibrium vacancies, taken at a pure element's chemical potential or midway between the two and not at these records' narrower limits, were 51% off on average (2.25 eV, and at worst 101% too high, for Mo in MoSi₂) for 10 cases in TiC, ZrC, NbC, NiAl, MoSi₂, TiSi₂, CoSi₂ and TiN, and 9 were too high. That misses our mark for the values. The other functionals erred alike. The cell's size and the search's limits explain a part. The rest, which wasn't tested, is probably that real samples are off stoichiometry, and diffuse by clusters of defects or along boundaries. So diffusion in a real film may be many decades faster. The barrier wasn't checked apart from the other terms. In tests, a final mesh 1.6 times as dense moved 9 barriers by 0.01 eV on average (0.4% of their size, and 0.03 eV at most), and 21 vacancies' formation energies by 0.03 eV on average (1.4% of their size, and 0.13 eV at most). Cells of twice the size moved 14 barriers by 0.09 eV on average (3.0% of their size, and 0.39 eV at most), and 12 vacancies' formation energies by 0.07 eV on average (2.3% of their size, and 0.29 eV at most). VASP in our DFT code's place moved 7 barriers by 0.01 eV on average (0.3% of their size, and 0.02 eV at most), and 4 vacancies' formation energies by 0.01 eV on average (0.3% of their size, and 0.02 eV at most). The search can miss a lower path or form. Of 53 routes that a test searched again, twice as hard and with other potentials, 4 ended with a saddle or a resting form over 0.1 eV lower, and 2 with one that much higher, by up to 23% of the barrier. Binding energies are less sure in proportion. The denser mesh moved 7 of them by 0.03 eV on average (9% of their size, and 0.06 eV at most), and the larger cells moved 10 by 0.04 eV (10%, and 0.14 eV at most).", "host": {"name": "TiB₂", "structure": "AlB₂ type", "space_group": "P6/mmm (191)", "r²SCAN lattice constants, Å": [3.025, 3.025, 3.222], "r²SCAN bulk modulus, GPa": 263, "supercell": "192 sites, at least 12.1 Å from their images", "formation energy, eV per atom": {"r²SCAN": -1.12, "PBEsol": -1.13, "RPBE": -1.04, "optB86b-vdW": -1.1}, "r²SCAN mean Bader charges, e": {"Ti": 1.54, "B": -0.77}, "r²SCAN chemical potentials, in eV from the pure elements'": {"Ti-rich": {"Ti": 0.0, "B": -1.68}, "B-rich": {"Ti": -3.36, "B": 0.0}}}, "values": {"migration barrier, eV": {"r²SCAN": 5.55, "PBEsol": 5.75, "RPBE": 5.33, "optB86b-vdW": 5.54}, "vacancy's formation energy, eV": {"against pure Ti": {"r²SCAN": 5.19, "PBEsol": 5.6, "RPBE": 4.92, "optB86b-vdW": 5.27}, "Ti-rich": {"r²SCAN": 5.19, "PBEsol": 5.6, "RPBE": 4.92, "optB86b-vdW": 5.27}, "B-rich": {"r²SCAN": 1.82, "PBEsol": 2.21, "RPBE": 1.81, "optB86b-vdW": 1.98}}, "activation energy with equilibrium vacancies, eV": {"Ti-rich": {"r²SCAN": 9.87, "PBEsol": 10.45, "RPBE": 9.4, "optB86b-vdW": 9.94}, "B-rich": {"r²SCAN": 6.51, "PBEsol": 7.06, "RPBE": 6.3, "optB86b-vdW": 6.65}}, "binding energy of the lowest pair, eV": {"r²SCAN": 0.87, "PBEsol": 0.9, "RPBE": 0.85, "optB86b-vdW": 0.87}, "activation energy at a fixed concentration of vacancies, eV": {"r²SCAN": 4.68, "PBEsol": 4.85, "RPBE": 4.48, "optB86b-vdW": 4.67}, "r²SCAN binding energy of a pair 5.24 Å apart, partly with the quicker settings, eV": 0.08, "the path's highest hop that moves the guest": {"in which": "the guest moves 2.84 Å", "its top over the lowest pair, eV": {"r²SCAN": 4.25, "PBEsol": 4.58, "RPBE": 4.08, "optB86b-vdW": 4.27}}, "directions": "That barrier is for travel within the (0 0 1) plane or any equivalent. A vacancy that goes further than 5.5 Å from the guest wasn't tried, and might open more directions at that barrier.", "migration barrier in all three dimensions (an upper bound), eV": {"r²SCAN": 9.01, "PBEsol": 9.11, "RPBE": 8.56, "optB86b-vdW": 8.89}, "agreement": "r²SCAN, PBEsol, RPBE and optB86b-vdW put the migration barrier from 5.33 to 5.75 eV, a spread of 8% of r²SCAN's value."}, "rates": {"about": "Each is log₁₀ of a rate in s⁻¹, as ν exp(−E/kT) with that functional's energy. ν is 7.8 THz, the frequency in a sine-shaped well of the limiting hop's r²SCAN height, length and mass. That leaves out the entropy and the number of equivalent hops, which can add two or more decades, and an error of 0.1 eV is 0.75 decades at 400 °C.", "one pair's passages over the highest saddle": {"100 °C": {"r²SCAN": -62.1, "PBEsol": -64.8, "RPBE": -59.1, "optB86b-vdW": -61.9}, "400 °C": {"r²SCAN": -28.7, "PBEsol": -30.2, "RPBE": -27.0, "optB86b-vdW": -28.6}, "800 °C": {"r²SCAN": -13.2, "PBEsol": -14.1, "RPBE": -12.1, "optB86b-vdW": -13.1}}}, "the lowest form, in r²SCAN": {"form": "The guest is on a site of Ti, 0.09 Å from its centre. Empty site: Ti (2.9 Å from the guest).", "guest's nearest atoms' distances, Å": {"B": [2.33, 2.33, 2.33, 2.33, 2.4, 2.4, 2.4, 2.4, 2.46, 2.46, 2.46, 2.46], "Ti": [2.99, 2.99]}, "guest's Bader charge, e": -0.05, "guest's Bader volume, Å³": 15.4, "guest's moment, μB": 0.0, "relaxation volume, Å³": -1.7, "atoms around the guest (x y z from it, Å)": "B 1.44 0.87 1.62; B 1.44 0.87 -1.62; B 1.44 -0.87 1.62; B 1.44 -0.87 -1.62; B -0.08 1.74 1.65; B -0.08 1.74 -1.65; B -0.08 -1.74 1.65; B -0.08 -1.74 -1.65; B -1.61 0.87 -1.65; B -1.61 0.87 1.65; B -1.61 -0.88 1.65; B -1.61 -0.88 -1.65; Ti 1.43 2.62 0.00; Ti 1.43 -2.62 0.00; Ti -1.61 2.62 0.00; Ti -1.61 -2.62 0.00; Ti -3.11 0.00 0.00; Ti -0.09 0.00 3.25; Ti -0.09 0.00 -3.25"}, "the highest saddle, in r²SCAN": {"on a hop in which": "an atom of Ti moves 3.02 Å", "that atom's nearest atoms' distances, Å": {"B": [2.06, 2.06, 2.15, 2.15, 2.63, 2.63, 2.63, 2.63], "Ir": [2.63]}, "guest's nearest atoms' distances, Å": {"B": [2.25, 2.25, 2.32, 2.32, 2.32, 2.32, 2.47, 2.47, 2.47, 2.47, 2.83, 2.83], "Ti": [2.63, 2.83, 2.83]}, "guest's Bader charge, e": -0.32, "guest's Bader volume, Å³": 15.4, "guest's moment, μB": 0.0, "relaxation volume, Å³": 5.1, "atoms around the guest (x y z from it, Å)": "B -1.31 0.76 -1.67; B -1.31 0.76 1.67; B 0.22 1.61 -1.66; B -1.28 -1.00 -1.66; B 0.22 1.61 1.66; B -1.28 -1.00 1.66; B 1.74 0.68 -1.62; B 0.28 -1.85 -1.62; B 1.74 0.68 1.62; B 0.28 -1.85 1.62; Ti 2.28 -1.32 0.00; B 1.76 -1.02 1.97; B 1.76 -1.02 -1.97; Ti -1.31 2.51 0.00; Ti -2.83 -0.12 0.00; Ti 1.75 2.47 0.00; Ti -1.27 -2.75 0.00; Ti 0.21 -0.12 -3.29; Ti 0.21 -0.12 3.29"}, "path": {"about": "Energies here are r²SCAN's with the quicker settings, over form A, which is the lowest with the final ones. These hops can be repeated without end, and each round advances the guest by 1.51 Å along [0 1 0] on average.", "forms": {"A": {"energy, eV": 0.0, "form": "The guest is on a site of Ti, 0.09 Å from its centre. Empty site: Ti (2.9 Å from the guest)."}}, "hops": [{"from": "A", "to": "A", "in which": "an atom of Ti moves 3.02 Å", "top, eV": 5.53}, {"from": "A", "to": "A", "in which": "the guest moves 2.84 Å", "top, eV": 4.17}]}, "run_times": ["r²SCAN relaxation of the perfect supercell, in our DFT code (192 atoms): 76 s on 16 vCPUs (AMD EPYC).", "r²SCAN single points at the full cutoff, on the fine mesh with a search for lower electronic states, and on the coarse mesh, in our DFT code, 7 runs (191 to 192 atoms): 31 to 49 s each on one H100.", "single points in PBEsol, RPBE, optB86b-vdW, in our DFT code, 4 runs (191 to 192 atoms): 11 to 48 s each on one H100.", "relaxations of a reference crystal or molecule in each functional, in our DFT code, 8 runs (1 to 36 atoms): 8 to 83 s each on 8 vCPUs (AMD EPYC).", "a search for forms and paths with the learned potential PET-OMat-S 1.0, which only proposes structures (191 atoms): 2,080 s on 8 vCPUs (AMD EPYC).", "a stretch of the search for the lowest path, which is many r²SCAN relaxations and elastic bands, in our DFT code (191 atoms): 911 s on one H100.", "a search for single sites' forms with the learned potential PET-OMat-S 1.0, which only proposes structures, 2 runs (191 to 192 atoms): 108 to 612 s each on 4 vCPUs (AMD EPYC).", "r²SCAN relaxations of one site, in our DFT code, 2 runs (191 to 192 atoms): 74 to 511 s each on 8 vCPUs (AMD EPYC, Intel Xeon Platinum 8488C)."]}